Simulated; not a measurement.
{"formula": "BaSr2Ag2Sn2", "space_group": "R-3m", "property": "orbital make-up of the electronic states", "method": {"name": "r²SCAN, with Löwdin's projections of the states", "program": "our DFT code", "known_error": "In our tests on 61 crystals, our DFT code and VASP agreed within 0.05 eV on a centre and 1 point on a share nine times in ten, but another choice of orbitals often changes a share by 10 to 60% of itself, and typically moves a centre by 0.1 eV, or by 0.3 for an early metal's d and 0.7 for a metal's p."}, "notes": ["Our DFT code projects the states on free atoms' orbitals, made orthogonal by Löwdin's method, and our own script averages over energy, so counts and shares are approximate.", "A shell's centre is the mean energy of the middle 80% of its filled states, over all its element's atoms, and its marks are the means around their 10% and 90% points. Its count includes its share of the bonds, so a formally empty shell has one too.", "Energies are from the Fermi level, and states are counted down to −12 eV, or −17 for Ba 5p, Sn 5s and Sn 5p. A shell may have gaps between its marks, so its centre is a mean and needn't be a level. Weight in a distant band can pull a mark far out, and the centre too.", "Densities of states are of both spins, and are converged to about 5%, except beside narrow peaks and in dips. Those at the Fermi level are averaged over about 0.1 eV, so beside a steep edge they take in its tail.", "The rest of the states lies in shells that aren't named, such as most elements' outer s, or in no orbital, as between the atoms. Most metals' empty p shells aren't projected on, so their neighbours' counts and shares take in part of that weight.", "The empty d shells of Ba and Sr are projected on for the shares, and not for the counts.", "The d shells of Ba and Sr are wide enough to take in part of the neighbours' states, so their weight at the Fermi level can be too high.", "These states are calculated without spin–orbit coupling, which would split Ba 5p and Sn 5p."], "caution": "The crystal's structure or ground state is in some doubt; see the notes after the results.", "structure": {"cell": {"a": 5.058, "c": 30.967}, "sites": [["Ba", "3a", 0, 0, 0], ["Sr", "6c", 0, 0, 0.1268], ["Ag", "6c", 0, 0, 0.408], ["Sn", "6c", 0, 0, 0.254]], "relaxed_in": "r²SCAN", "starting_structure": "a calculated one from the Alexandria database"}, "values": {"filled_shells": {"Ba 5p": {"electrons_per_atom": 6.0, "centre_eV": -14.14, "lower_mark_eV": -14.2, "upper_mark_eV": -14.1}, "Ag 4d": {"electrons_per_atom": 9.9, "centre_eV": -4.77, "lower_mark_eV": -5.0, "upper_mark_eV": -4.4}, "Sn 5s": {"electrons_per_atom": 1.7, "centre_eV": -7.13, "lower_mark_eV": -7.7, "upper_mark_eV": -3.6}, "Sn 5p": {"electrons_per_atom": 4.1, "centre_eV": -1.52, "lower_mark_eV": -3.9, "upper_mark_eV": -0.6}}, "states_at_the_fermi_level_per_eV_per_atom": 0.11, "mean_states_per_eV_per_atom_in_ranges_from_the_fermi_level": {"−1.5 to 0 eV": 0.61, "−0.3 to 0 eV": 0.11, "0 to 0.3 eV": 0.24, "0 to 1.5 eV": 0.41}, "shares_at_the_fermi_level_percent": {"Sr 4d": 43, "Sn 5p": 24, "Ba 5d": 15, "Ag 4d": 3, "Sn 5s": 1, "the rest": 14}, "states_at_the_fermi_level_per_eV_per_atom_of_its_element": {"Ba 5d": 0.12, "Sr 4d": 0.17, "Ag 4d": 0.012, "Sn 5s": 0.004, "Sn 5p": 0.091}}, "ground_state": {"method": "r²SCAN", "program": "our DFT code", "energy_above_hull_meV_per_atom": 45, "magnetic_order": "none"}, "notes_on_the_results": {"notes": ["Within 1.5 eV of the Fermi level the density of states, per eV and atom and averaged over about 0.1 eV, is highest (1.39) at −0.80 eV. It stays above half of that from −1.18 to −0.63 eV. Within 1.5 eV of the Fermi level it is lowest (0.091) at −0.05 eV.", "The remaining notes are on the crystal's structure and ground state.", "The ground state's bands, in r²SCAN, touch or overlap only slightly, and that functional can close a real gap."]}, "run_times": {"this_property": ["Our DFT code, r²SCAN single point with density of states, 2 runs (7 atoms, 8×8×8 k-mesh, 15×15×15 k-mesh for the density of states): 30 to 32 s each on 16 vCPUs (AMD EPYC).", "Of these, the runs added for the analysis of the shells (methods run: r²SCAN) used 8.5 vCPU-minutes.", "Of these, the runs added for the analysis of the Fermi level (methods run: r²SCAN) used 8.0 vCPU-minutes.", "A calculation may also rest on runs that weren't added for it."]}}